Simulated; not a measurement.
{"formula": "WSeS", "space_group": "P-3m1", "property": "vacancy", "of": {"defect": "Se vacancy", "site": ["Se", "2d", "1/3", "2/3", 0.4365], "charge": 0}, "method": {"name": "r²SCAN+rVV10 supercell, relaxed in a fixed cell", "program": "dft", "known_error": "In 25 pure metals the vacancy's energy was 0.3 eV from the measured one on average and up to 1.1 eV off, and five vacancies other than O's in compounds with a gap were 0.2 to 1.1 eV too low; no alloy or metallic compound was checked, and of magnetic compounds only two oxides, whose O vacancies were 0.3 and 0.9 eV too high."}, "notes": ["It is in a supercell of 108 atoms that repeats every 9.7 Å.", "In the compound the chemical potential of Se is at most its element's, and wherever it is lower, the vacancy costs less by as much.", "Only the neutral defect was calculated, though in a crystal with a gap a charged one may cost less.", "An element's sites are numbered in the order in which the structure lists them.", "The values leave out spin–orbit coupling.", "The remaining notes are on the crystal's structure and ground state.", "With spin–orbit coupling a gap in r²SCAN+rVV10 is usually too narrow, so it needn't be nearer the real one than the gap without."], "caution": "The crystal's structure or ground state is in some doubt; see the notes after the results.", "structure": {"cell": {"a": 3.232, "c": 25.659}, "sites": [["W", "2d", "1/3", "2/3", 0.1207], ["W", "2d", "1/3", "2/3", 0.6293], ["Se", "2d", "1/3", "2/3", 0.3048], ["Se", "2d", "1/3", "2/3", 0.4365], ["S", "2d", "1/3", "2/3", 0.8191], ["S", "2d", "1/3", "2/3", 0.9393]], "relaxed_in": "r²SCAN+rVV10", "starting_structure": "a calculated one from the Alexandria database"}, "values": {"formation_energy_with_its_atom_put_in_its_element_eV": 2.71, "the_same_with_no_atom_moved_eV": 3.07, "element_as": "trigonal Se (space group P3_121)", "change_of_net_moment_muB": 0.0}, "ground_state": {"method": "r²SCAN+rVV10", "program": "dft", "energy_above_hull_meV_per_atom": 13, "magnetic_order": "none"}, "notes_on_the_results": {"notes": ["Of the sites that DFT relaxed, the cheapest is Se2.", "Relaxing moves the nearest atoms: 3 W by 0.06 Å inwards.", "The crystal's gap in r²SCAN+rVV10 is 0.85 eV, and the vacancy leaves no level deep in it, and no free electrons or holes. Its filled levels lie in the valence band or near it, so any electrons that it frees lie that low, which doesn't rule out a deep donor.", "A learned potential (PET-OMat) gave DFT its first guesses, and found no other low minimum by pushing the atoms around this vacancy. Also relaxed: Se1, 0.01 eV higher (its largest move is Se's 0.12 Å).", "The remaining notes are on the crystal's structure and ground state.", "At its size, the gap in r²SCAN+rVV10 is typically 20 to 40% too narrow, by our tests, and can be under half the real one."]}, "run_times": {"this_property": ["The learned potential PET-OMat, relaxations of a supercell with a vacancy (107 atoms, 2 defect positions): 82 s on 16 vCPUs (AMD EPYC).", "r²SCAN+rVV10 relaxation in a fixed cell, 3 runs (9 k-points): from 67 s (108 atoms, 4 steps) to 84 s (107 atoms, 5 steps) on 16 vCPUs (AMD EPYC), summing to 3.8 min.", "r²SCAN+rVV10 single point, 9 runs: from 25 s (12 atoms, 324 k-points) to 1.9 min (107 atoms, 36 k-points) on 16 vCPUs (AMD EPYC), summing to 12 min.", "r²SCAN+rVV10 single point (12 atoms, 81 k-points): 7 s on 4 vCPUs (AMD EPYC).", "Together these used 4.5 vCPU-hours.", "Its runs, timed or not, include those on the perfect crystal, but not any shared ones behind its element's energy."]}}